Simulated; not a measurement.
{"step": "CHNC(CH3)NC* → CH3C(N)NC* + CH*", "face": "RuAl(110)", "about": "Part of a network of reactions for the thermal atomic layer deposition of RuAl on itself. The slab was cut from the crystal at rev-vdW-DF2's lattice (a = 2.993 Å), and is 6.3 Å thick, with its lowest 50% of atoms held and Al and Ru outermost. In rev-vdW-DF2 its surface energy is 42% above that of the lowest face that was tried, (100), at chemical potentials midway between those of the film's equilibria with its two neighbouring solids. In rev-vdW-DF2's tests of this slab with Cl, CO and an adatom, a finer k-mesh than the energies' moved an energy of adsorption by up to 0.007 eV (0.4%), a wider cell (where the site was the same) by 0.01 eV (0.6%), and more held layers by 0.05 eV (2.7%), where the percentages are of those energies' mean size. The clean slab has no moment in rev-vdW-DF2, but r²SCAN+rVV10 has a magnetic state that is 1 meV an atom lower, which isn't used.", "method": "Plane-wave PAW DFT in our DFT code. rev-vdW-DF2 made the structures and vibrations, from starts that learned potentials proposed, and r²SCAN+rVV10, optB88-vdW and RPBE are single points on those structures. optB88-vdW is close kin to rev-vdW-DF2, so their agreement shows little, and RPBE has no dispersion, so it binds large fragments too weakly. A star marks what is adsorbed. Each fragment is alone in its cell on a clean face, where a film that grows is crowded and rough. Energies are electronic, with no zero-point energy unless they say so. The slab is Al32Ru32, with its lowest 32 atoms held, in a cell of 1.01 nm² by 25 Å, with a dipole correction. Its k-mesh is 2×2 shifted for structures and 3×3 for energies, which are extrapolated from a Gaussian smearing of 0.2 eV. Each energy had a search for lower electronic states. rev-vdW-DF2's also tested for a magnet, and the other methods have spin only where it found one. Wavenumbers are with the slab held still, so by the reduced mass the stretch of a bond to one of its atoms is too low, by up to about half where that atom is much the lighter. Reactants and products are each at their lowest found, and apart, from runs that aren't among those timed here. Atoms count as bonded within 1.22 times the sum of their covalent radii plus 0.1 Å, and hollows of different stacking aren't told apart.", "search": "The learned potential PET-MAD began 18 scans and 40 guesses with the bonds half made, and refined the lowest, which it also tried at 24 other places. Another learned potential climbed from 32 copies of the lowest tops. DFT tried 4 of the lowest paths, and a lower one may exist. Moves between sites and conformers are taken to be faster than the step. One calculator jumped between all these structures, which is the likely cause of any warning on its trajectory's energy.", "known_errors": ["Against 15 barriers of small molecules on Ru, Rh, Ir and NiAl, derived from measurements (three are those of functionals that match molecular beams, one of them RPBE), the mean absolute error was 0.41 eV (46% of the mean size) in rev-vdW-DF2, 0.50 (55%) in r²SCAN+rVV10, 0.35 (39%) in optB88-vdW and 0.16 (18%) in RPBE. On average rev-vdW-DF2 put the 7 from the gas 0.56 eV (77%) too low, the 5 splittings on the surface 0.29 eV (31%) too low and the 3 recombinations 0.28 eV (22%) too high. In rev-vdW-DF2, 29 differences between them of over 0.2 eV (0.87 on average) were 58% off, and 86% had the right sign. So rev-vdW-DF2 missed our pass mark (0.2 eV and 25%, with differences under 50% off and 85% right in sign). RPBE met it. Trends between faces are barely tested. No measured case had a halogen, a precursor or a large ligand, or was on Mo or a silicide.", "A random 162 steps were searched again on PET-MAD alone, about three times as hard and from another seed. In rev-vdW-DF2 its top was over 0.1 eV lower (about 14% of a typical barrier) in 24, and that much higher in 11. Only 10 of the lower ones were converged saddles that lead to the products, and those were at most 0.5 eV lower.", "As a test of the program alone, VASP made r²SCAN+rVV10 single points on the same structures for 1099 steps of smaller fragments without spin. Its barriers differed from our DFT code's by a mean 0.004 eV (0.6% of their mean size), and by at most 0.03."], "outcome": "The top is a saddle that was converged on DFT's forces, with a negative curvature along its mode. DFT relaxations from its two sides gave the structures before and after it. Those could stop at 0.05 eV/Å, so either may be a shelf and no true minimum.", "top_above_the_reactants_eV": {"rev-vdW-DF2": 1.14, "r²SCAN+rVV10": 1.17, "optB88-vdW": 1.13, "RPBE": 1.2, "range": "0.07 eV, 6% of their mean size (0.04 eV without RPBE)"}, "reaction_energy_eV": {"rev-vdW-DF2": -0.26, "r²SCAN+rVV10": -0.35, "optB88-vdW": -0.24, "RPBE": -0.18, "range": "0.17 eV, 66% of their mean size (0.11 eV without RPBE)", "signs": "agree"}, "rates": {"about": "By transition-state theory, at kT/h over the highest in free energy of the top and the two sides, with no tunnelling, diffusion or count of equivalent paths. Where two fragments meet, a constant is per site, and is to be multiplied by both coverages. The adsorbate's atoms vibrate harmonically on a rigid slab, with imaginary modes and those under 50 cm⁻¹ raised to that, which understates the entropy of what is loosely bound.", "°C": [200, 300, 400], "forward": {"rev-vdW-DF2_zero_point_change_to_the_top_eV": -0.08, "rev-vdW-DF2_prefactor_over_the_top_at_300_°C_per_s": "1.1e+13", "log10_rate_constant_per_s": {"rev-vdW-DF2": [1.7, 3.8, 5.2], "r²SCAN+rVV10": [1.5, 3.5, 5.0], "optB88-vdW": [1.8, 3.8, 5.3], "RPBE": [1.1, 3.3, 4.8], "range": [0.7, 0.5, 0.5], "range_without_RPBE": [0.3, 0.3, 0.3]}}, "backward": {"rev-vdW-DF2_zero_point_change_to_the_top_eV": 0.0, "rev-vdW-DF2_prefactor_over_the_top_at_300_°C_per_s": "4.9e+12", "log10_rate_constant_per_s": {"rev-vdW-DF2": [-2.3, 0.3, 2.2], "r²SCAN+rVV10": [-3.6, -0.7, 1.3], "optB88-vdW": [-2.0, 0.6, 2.4], "RPBE": [-2.0, 0.6, 2.4], "range": [1.6, 1.3, 1.1], "range_without_RPBE": [1.6, 1.3, 1.1]}}}, "in_rev-vdW-DF2": {"apart": {"CHNC(CH3)NC*": "C to 1 Al and 2 Ru; N to 1 Al; C to 2 Ru", "CH*": "C to 2 Al and 2 Ru", "CH3C(N)NC*": "C to 1 Al and 2 Ru; N to 1 Al and 2 Ru"}, "along_the_path": {"before": {"eV_against_the_top_on_the_structures_mesh": -1.11, "parting_N8–C9_Å": 1.39, "bonded": "C to 1 Al and 2 Ru; N to 1 Al; C to 2 Ru"}, "top": {"eV_against_the_top_on_the_structures_mesh": 0.0, "parting_N8–C9_Å": 2.0, "bonded": "C to 1 Al and 2 Ru (×2); N to 1 Al and 1 Ru"}, "after": {"eV_against_the_top_on_the_structures_mesh": -0.96, "parting_N8–C9_Å": 3.39, "bonded": "C to 1 Al and 2 Ru (×2); N to 2 Al and 1 Ru"}}, "at_the_top": {"bonds_to_the_slab_Å": {"C1–Ru(s)": [1.97, 1.99], "C1–Al(s)": [2.33], "N8–Al(s)": [1.89], "N8–Ru(s)": [2.18], "C9–Ru(s)": [1.93, 2.01], "C9–Al(s)": [2.31]}, "own_bonds_Å": {"C1–N2": 1.31, "N2–C3": 1.36, "C3–C4": 1.49, "C3–N8": 1.33}, "bader_charge_e": -1.86, "bader_charges_e": {"C1": 0.03, "N2": -1.16, "C3": 1.0, "C4": 0.03, "N8": -1.36, "C9": -0.57}, "work_function_eV": {"clean": 4.91, "with_it": 4.54}, "d_band_centre_of_the_bonded_atoms_when_clean_eV": -0.83, "largest_move_of_a_slab_atom_Å": 0.19, "wavenumbers_cm-1": "402i 59 98 137 190 215 272 322 442 462 469 539 557 593 670 710 874 890 984 1004 1218 1282 1353 1396 1424 1434 2938 2997 3005 3048", "structure_Å": "C1 0.00 0.00 1.33; N2 -0.57 0.08 2.50; C3 -1.86 0.52 2.60; C4 -2.51 0.55 3.95; H5 -2.31 1.51 4.44; H6 -2.11 -0.24 4.59; H7 -3.60 0.44 3.84; N8 -2.45 0.95 1.49; C9 -3.46 2.67 1.34; H10 -3.67 2.86 2.40; Al(s) -1.46 1.14 -0.10; Ru(s) 1.11 1.07 0.11; Ru(s) -0.57 -1.38 0.01; Ru(s) -4.14 1.21 0.13; Al(s) -5.07 3.63 -0.02; Ru(s) -2.41 3.64 0.04"}}, "run_times": ["a search for a fragment's poses with the learned potential PET-MAD (74 atoms): 537 s on 16 vCPUs (AMD EPYC).", "a search for a step's saddles with the learned potential PET-MAD (74 atoms): 754 s on 16 vCPUs (AMD EPYC).", "rev-vdW-DF2 search for a saddle and its ends in our DFT code, with the learned potential PET-MAD choosing the steps, 2 runs (74 atoms): 348 to 1,074 s each on 16 vCPUs (Intel Xeon).", "rev-vdW-DF2 relaxation of a slab in our DFT code (64 atoms): 22 s on 16 vCPUs (AMD EPYC).", "rev-vdW-DF2 single point on a slab in our DFT code, with a search for lower electronic states, 3 runs (64 to 74 atoms): 15 to 615 s each on 16 vCPUs (AMD EPYC, Intel Xeon).", "r²SCAN+rVV10 single point on a slab in our DFT code, with a search for lower electronic states, 2 runs (64 to 74 atoms): 202 to 309 s each on 16 vCPUs (Intel Xeon).", "optB88-vdW single point on a slab in our DFT code, with a search for lower electronic states, 2 runs (64 to 74 atoms): 29 to 43 s each on 16 vCPUs (AMD EPYC).", "RPBE single point on a slab in our DFT code, with a search for lower electronic states, 2 runs (64 to 74 atoms): 24 to 38 s each on 16 vCPUs (AMD EPYC).", "searches for saddles and their ends with a learned potential, and not DFT (74 atoms): 36 s on one shared H100.", "rev-vdW-DF2 force constants of an adsorbate by finite differences in our DFT code, 2 runs (74 atoms): 389 to 610 s each on 16 vCPUs (Intel Xeon)."]}